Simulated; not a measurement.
{"formula": "NSe2", "space_group": "P1", "property": "refractive index and optical absorption", "method": {"name": "r²SCAN+rVV10 by independent particles, moved to HSE06's gap, without excitons, local fields, phonons or spin–orbit coupling", "program": "dft", "known_error": "In our tests on 54 crystals with direct gaps over 1.2 eV, it missed the refractive index measured below the gap by 3% on average, while Abbe numbers were about a quarter too high, and absorption near the edge was often only half the measured."}, "notes": ["Local fields would lower the index and the absorption most for light polarised perpendicular to its chains.", "The onsets share the error of HSE06's gap. In our tests on 150 semiconductors to which it gave 1 to 4 eV, HSE06 missed the measured gap by 0.3 eV on average, and was up to about 1 eV too narrow in ionic ones.", "Coordinates of k are in the reciprocal axes of the conventional cell.", "The remaining notes are on the crystal's structure and ground state.", "The gap in r²SCAN+rVV10 is typically 20 to 30% too narrow, by our tests."], "caution": "Some of these results are doubtful; see the notes after them.", "structure": {"cell": {"a": 4.513, "b": 5.789, "c": 7.069, "alpha": 68.32, "beta": 78.97, "gamma": 90.04}, "sites": [["N", "1a", 0, 0, 0], ["N", "1a", 0.2155, 0.1086, 0.9667], ["Se", "1a", 0.3373, 0.0648, 0.4414], ["Se", "1a", 0.5075, 0.734, 0.6882], ["Se", "1a", 0.6919, 0.4179, 0.2838], ["Se", "1a", 0.8654, 0.5264, 0.5298]], "relaxed_in": "r²SCAN+rVV10", "starting_structure": "a calculated one from the Open Quantum Materials Database"}, "values": {"refractive_index_at_long_wavelengths": 2.33, "electronic_permittivity": 5.52, "refractive_index_at_589_nm": 2.62, "refractive_index_at_589_nm_by_polarisation": {"at 31° from c": 2.17, "at 12° from a": 2.58, "at 3° from b": 3.12}, "birefringence_at_long_wavelengths": 0.645, "birefringence_at_589_nm": 0.955, "abbe_number": null, "onset_of_direct_absorption_at_1_per_μm_eV": 1.81, "onset_above_band_gap_eV": 0.07, "onset_of_direct_absorption_at_10_per_μm_eV": 2.84, "direct_absorption_at_589_nm_per_μm": 7.7, "efficiency_of_an_ideal_solar_cell_0.5_μm_thick_by_direct_absorption_percent": 26.0}, "ground_state": {"method": "r²SCAN+rVV10", "program": "dft", "energy_above_hull_meV_per_atom": 62, "magnetic_order": "none"}, "notes_on_the_results": {"notes": ["Every transition is moved up by 0.61 eV, which makes the least direct gap 1.76 eV, as in HSE06. That is also its band gap, to within 0.02 eV.", "The transition across r²SCAN+rVV10's least direct gap, at the zone-boundary point k = (0, 0, 0.5), is weak: its Kane energy 2|p|²/m is 0.05 eV, as a mean over polarisations. The first transition at that point whose mean Kane energy is 1 eV or more lies 0.23 eV higher.", "Some polarisation reaches 1 per μm at 1.78 eV, and at 2.61 eV all of them do, a spread of 0.84 eV. The first polarisation lies at 3° from b and the last nearly perpendicular to the ab plane, 87° apart.", "Up to 9 eV, the mean ε₂, smoothed, has peaks of 7.6 at 4.2 eV, 3.9 at 6.4 eV and 6.5 at 8.5 eV.", "Light of 589 nm lies above the direct gap, so the index there is the real part of a complex one, which we haven't tested and which can change fast with the wavelength. The mean index doesn't rise from 656 nm to 486, where it is 2.77 and 2.55, so it has no Abbe number.", "The mean indices, the absorption, its onsets and the efficiency are from n and k averaged over the three principal polarisations, whose permittivities are the eigenvalues of the complex tensor. The electronic permittivity is the mean of those eigenvalues in the static limit, and so needn't be the mean index squared. At 589 nm the three polarisations have indices of 2.17, 2.58 and 3.12, and coefficients 4πk/λ of 0.54, 3.1 and 20 per μm. The onsets that are given for single polarisations are for linear ones, which needn't be these. Where the polarisations differ much, a real film or powder can be far from their mean, depending on its grains' size and orientation.", "Sunlight (AM1.5G) offers 21.3 mA/cm² above the band gap of 1.74 eV, of which a film 500 nm thick on a mirror, with no reflection at its front, absorbs 19.6. With only the radiative loss of a perfect absorber with that gap, a film's efficiency would be 26.0%.", "Spin–orbit coupling, which is left out, narrows the band gap by 0.05 eV, and may move the onsets by as much.", "The remaining notes are on the crystal's structure and ground state.", "The crystal's relaxation moved far from the starting structure."]}, "run_times": {"this_property": ["HSE06 single point with band energies (6 atoms, 112 k-points, bands at 2 k-points): 32 s on 16 vCPUs (AMD EPYC).", "r²SCAN+rVV10 single point with independent-particle optics, 2 runs (6 atoms, 120 k-points): 33 s (1 k-point for the optics, 10 empty bands) and 6.8 min (31 empty bands) on 4 vCPUs (AMD EPYC).", "Together these used 38 vCPU-minutes."]}}